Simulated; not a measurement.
{"material": "amorphous Si oxynitride with 13% N", "nominal_atomic_percent": {"N": 8.48, "O": 56.77, "Si": 34.75}, "how_its_cells_were_made": "The learned potential PET-MAD-S 1.6 cooled 6 melts of about 97 atoms (starting temperature 4000 to 4500 K) at 88 to 99 K/ps, with its pressure corrected to DFT's, to 45% of their starting temperature, and then to 300 K in a few ps. VASP, in r²SCAN+rVV10 without spin, then relaxed each glass's atoms and volume at 0 K. Springs kept the hot anions from pairing. So fast a quench leaves more disorder than a real glass has, and the composition may really crystallise or unmix.", "cells": 6, "density": {"method": "The volume that VASP's r²SCAN+rVV10 gave after the learned potential's quench.", "known_error": "It was 4% from the measured density (root mean square) in 45 oxide glasses and dense films.", "g_per_cm3": 2.38}, "thermal_conductivity": {"method": "Calculated by the harmonic theory of Allen and Feldman, in r²SCAN+rVV10 without spin, by our plane-wave PAW DFT code. That relaxed each cell's atoms again at its volume, to 0.003 eV/Å, and found its force constants by perturbation theory, at 500 eV and Γ. They were interpolated to 4×4×4 wavevectors, with the long-ranged forces of the Born charges. A mode's diffusivity sums its couplings to the others by the heat flux, and we gave that sum's delta function a Gaussian's standard deviation of 1.5 to 1.6 meV, which is four spacings of the lower half of the modes. The modes have Bose–Einstein statistics, and the structure is frozen at every temperature. Anharmonicity, the long free paths of sound waves, any electrons' heat and a film's interfaces are left out.", "known_error": "It usually reads low, and it failed its check on films. For about 55 bulk oxide glasses at room temperature, it gave a median 0.8 of the measured value, and 0.65 to 1.1 for eight in ten. About a quarter of those were measured as diffusivities, which we multiplied by our own heat capacities. For 19 oxide and nitride films the median was 0.8 too, but that range was 0.5 to 1.6, and it predicted the changes between one laboratory's films no better than assuming none. In–Zn and In–Ga–Zn oxides read 0.45 to 0.75, and no oxide of Hf or Zr could be checked. Other temperatures are nearly unchecked, and the cold values can be much lower still, as Si₃N₄'s was at 100 K.", "numerical_tests": "In tests on three to fourteen oxide cells each, other k-points, a higher cutoff or HSE06 moved the value at 300 K by under 2%. Twice the atoms moved Al₂O₃'s by 2%, and SiO₂'s by −1 ± 8%. VASP's force constants, with our own sum, agreed within 3% in two cells.", "at_300_k_w_per_m_k": 0.996, "its_standard_error_over_the_cells": 0.02, "by_cell_at_300_k_w_per_m_k": {"1": 0.98, "2": 0.987, "3": 1.09, "4": 0.919, "5": 1.02, "6": 0.978}, "thermal_diffusivity_at_300_k_mm2_per_s": 0.578, "by_temperature_w_per_m_k": {"100 K": 0.459, "150 K": 0.664, "200 K": 0.81, "250 K": 0.916, "300 K": 0.996, "400 K": 1.11, "500 K": 1.18, "600 K": 1.22}}, "minimum_thermal_conductivity": {"method": "Cahill and Pohl's formula, for comparison, with the speeds of sound from Voigt's averages of VASP's r²SCAN+rVV10 elastic constants. For those a learned potential proposed how the ions follow a strain.", "known_error": "For about 75 oxides and nitrides, the value at 300 K was a median 1.0 times the measured one, and 0.7 to 1.6 for eight in ten. Such cells' Young's moduli average about a fifth under the measured ones, so the speeds are probably a tenth low.", "longitudinal_and_transverse_speeds_km_per_s": [6.78, 4.0], "at_300_k_w_per_m_k": 1.2, "at_high_temperature_w_per_m_k": 1.4}, "thermodynamics": {"method": "Our harmonic sums over the same r²SCAN+rVV10 modes of our DFT code, at constant volume.", "known_error": "They weren't checked against measurements. They leave out anharmonicity, expansion, the glass transition and the configurational entropy.", "heat_capacity_j_per_g_k": {"100 K": 0.24, "150 K": 0.391, "200 K": 0.521, "250 K": 0.631, "300 K": 0.725, "400 K": 0.869, "500 K": 0.967, "600 K": 1.03}, "vibrational_entropy_at_300_k_j_per_k_and_mole_of_atoms": 13.1, "zero_point_energy_mev_per_atom": 106.0}, "vibrations": {"method": "Our sums over the same harmonic r²SCAN+rVV10 modes and Allen–Feldman diffusivities of our DFT code, with the cells pooled. A participation ratio is 1 where all atoms share a mode's energy equally.", "known_error": "They weren't checked against measurements. In four cells of various glasses, VASP's wavenumbers agreed within about 5 cm⁻¹ (root mean square). So small a cell describes the lowest band poorly, and overstates a localised mode's participation ratio.", "columns": ["per cent of the modes", "their mean diffusivity in mm²/s", "per cent of the conductivity at 300 K", "their mean participation ratio at Γ", "per cent of the infrared intensity at Γ, by the Born charges of every cell"], "by_wavenumber_per_cm": {"0 to 100": [4.6, 1.038, 13.9, 0.46, 0.0], "100 to 200": [10.7, 0.862, 26.2, 0.5, 0.2], "200 to 300": [11.9, 0.703, 22.1, 0.48, 0.8], "300 to 400": [13.5, 0.53, 16.9, 0.5, 3.8], "400 to 500": [11.8, 0.379, 9.3, 0.47, 9.4], "500 to 600": [5.5, 0.329, 3.1, 0.43, 3.0], "600 to 700": [5.1, 0.409, 2.9, 0.37, 2.5], "700 to 800": [7.6, 0.305, 2.6, 0.31, 5.0], "800 to 900": [7.0, 0.168, 1.1, 0.23, 10.4], "900 to 1000": [4.9, 0.108, 0.3, 0.11, 18.7], "1000 to 1100": [8.1, 0.189, 0.8, 0.2, 30.8], "1100 to 1200": [6.6, 0.267, 0.7, 0.22, 11.4], "1200 to 1300": [2.5, 0.235, 0.2, 0.11, 3.3], "1300 to 1400": [0.2, 0.049, 0.0, 0.02, 0.7]}}, "dielectric_response": {"method": "Perturbation theory in r²SCAN+rVV10 by our DFT code, on a shifted 2×2×2 mesh, with the ions' part from the harmonic modes at Γ. One soft mode can dominate that part in a cell, so these are medians over every cell.", "known_error": "These weren't themselves checked against measurements. In 356 oxide cells both constants were a median 2% above those of a method in VASP, whose static constant erred by about 25% against measured oxides. That one was 1.6 to 1.8 times too high for five of nine films with much La or Zr, and only 0.4 to 0.6 of the four highest measured constants, those of Nb₂O₅, SrTa₂O₆, LaLuO₃ and a bismuth borate.", "electronic_dielectric_constant": 2.37, "static_dielectric_constant": 4.31, "mean_born_charges_e": {"N": -1.94, "O": -1.66, "Si": 3.18}}, "run_times": ["r²SCAN+rVV10 relaxation, perturbation theory with a field and Allen–Feldman sums in our DFT code, 6 runs (95 to 103 atoms): 350 to 435 s each on 16 vCPUs (AMD EPYC)."]}